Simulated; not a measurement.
{"formula": "Li2NpF8", "space_group": "I4/mmm", "property": "magnetic ground state among collinear orders", "method": {"name": "r²SCAN", "program": "dft", "known_error": "On compounds of Ce, Yb and the actinides in our tests, it told rightly whether a magnet has a net moment or is an antiferromagnet in 29 of 41, and gave moments to 30 of 43 that have no magnetic order."}, "notes": ["The moments are spins alone, and a site's is that within a sphere whose radius is about 0.4 of its atom's shortest bond.", "The values with spin–orbit coupling rest on a further run, with no atom moved and the spins started along c. All the others leave it out. A small change in an actinide's spin doesn't show that the coupling matters little.", "A partly filled 5f shell has several states in r²SCAN, and a calculation can end in one that is up to 0.1 eV per atom above the lowest, with another gap and another ranking of the magnetic orders.", "The moments on neptunium are the spins alone, without the orbital moment, which opposes the spin and is usually as large or larger. The real moments on neptunium, and their order, may be quite different, or they may vanish.", "r²SCAN puts the filled 5f levels of neptunium too high and the empty ones too low, so the real gap may be much wider than r²SCAN's, as it was by 1.5 to 2 eV in our tests of three dioxides.", "With spin–orbit coupling a gap in r²SCAN is usually too narrow, so it needn't be nearer the real one than the gap without."], "caution": "Some of these results are doubtful; see the notes after them.", "values": {"magnetic_order": "ferromagnetic", "kind_of_order_is_decided_in_this_method": false, "net_moment_μB_per_formula_unit": 1.0, "magnetisation_T": 0.087, "site_moments_μB": {"Np": 0.94}, "with_spin_orbit": {"sizes_of_spin_moments_μB": {"Np": 0.85}, "net_spin_moment_μB_per_formula_unit": 0.91}, "without_it_on_the_same_k_points": {"sizes_of_spin_moments_μB": {"Np": 0.94}, "net_spin_moment_μB_per_formula_unit": 1.0}, "list_of_orders": [{"order": "spins opposed in none of the Np–Np pairs at 5.17 Å and all at 6.20 Å", "energy_meV_per_magnetic_atom": -0.3}, {"order": "spins opposed in all of the Np–Np pairs at 5.17 Å and half at 6.20 Å", "energy_meV_per_magnetic_atom": -0.2}, {"order": "spins opposed in half of the Np–Np pairs at 5.17 Å and half at 6.20 Å", "energy_meV_per_magnetic_atom": -0.1}, {"order": "parallel spins", "energy_meV_per_magnetic_atom": 0}]}, "structure": {"cell": {"a": 5.167, "c": 10.025}, "sites": [["Li", "4d", 0, 0.5, 0.25], ["Np", "2a", 0, 0, 0], ["F", "16m", 0.2338, 0.2338, 0.1233]], "relaxed_in": "r²SCAN", "starting_structure": "a guess, made by putting other elements into a structure that a learned potential had relaxed, and scaling its cell"}, "ground_state": {"method": "r²SCAN", "program": "dft", "energy_above_hull_meV_per_atom": 144}, "notes_on_the_results": {"notes": ["By their coarse meshes of k-points, the list's energies can be several meV off.", "The lowest orders that were compared lie within 1 meV per magnetic atom of each other, so in this method the crystal would order only below about 10 K, if at all, unless other pairs of spins couple more strongly.", "The magnetic order is undecided, since the lowest states are too close to rank with confidence. One of them has opposed spins and no net moment, and the values are for another.", "No state is clearly lower than this one, of those found from eight collinear starts. The list's distances and energies, per Np, are from rougher runs with fewer k-points, on the structure relaxed from parallel spins. With the full k-points, and relaxed only where that promised a gain, the best other state lies 0.2 meV per Np lower. That is so slight that parallel spins are shown by convention. In the rougher runs, an opposed order at −0.2 meV per Np has a gap in r²SCAN that is 0.10 eV wider than parallel spins'. The list leaves out the state without moments, which lies at +653.", "A run with spin–orbit coupling can settle in several states, so it was started both afresh and from the saved density of a run without the coupling. The start from the density gives the values with the coupling, since it ended 162 meV per Np atom below the fresh start, which had no gap, or one under 0.05 eV. These starts can't rule out a still lower state. Each run that read the density was on the DFT code, and its time includes a repeat of the run that saved it."]}}